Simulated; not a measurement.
{"formula": "Y3IrSn", "space_group": "Cmcm", "property": "Mössbauer parameters", "of": {"nucleus": "119Sn"}, "method": {"name": "r²SCAN", "program": "dft", "known_error": "In our tests its isomer shifts missed 27 measured ones by 0.12 mm/s on average, and its splittings were typically a quarter off, and too large for tin(II)."}, "notes": ["The parameters are for atoms at rest. Velocities are for the γ ray of 23.87 keV. The splitting has the sign of eQVzz, for the excited level's tabulated quadrupole moment Q of −132 mb (Stone, IAEA, INDC(NDS)-0833, 2021).", "The isomer shift is against CaSnO₃ or SnO₂, from the density at the nucleus by a straight line that is fitted to the measured shifts of 27 sites. How well it ranks similar crystals hasn't been tested.", "Spin–orbit coupling is left out, which can move the gradients at and beside Ir and Sn. In our tests it moved some heavy elements' by next to nothing, and Bi's in Bi₂Se₃ by over half."], "values": {"sites": {"Sn": {"isomer_shift_mm_per_s": 1.91, "quadrupole_splitting_mm_per_s": 1.45, "Vzz_1e21_V_per_m2": -16.8, "asymmetry": 0.49, "Vzz_axis": "along a"}}}, "structure": {"cell": {"a": 4.436, "b": 11.89, "c": 10.276}, "sites": [["Y", "4c", 0, 0.078, 0.25], ["Y", "8f", 0, 0.3593, 0.0512], ["Ir", "4a", 0, 0, 0], ["Sn", "4c", 0, 0.7683, 0.25]], "relaxed_in": "r²SCAN", "starting_structure": "a calculated one from the Alexandria database"}, "ground_state": {"method": "r²SCAN", "program": "dft", "energy_above_hull_meV_per_atom": 101, "magnetic_order": "none"}, "notes_on_the_results": {"notes": ["By Löwdin's projections, Sn's valence shell holds 1.41 s and 3.32 p electrons, of which the p orbital along the axis of Vzz holds 1.19 electrons, and the two across it 1.07 each on average. These counts move charge from anions to cations, so they compare only between sites with like neighbours, and to about 0.03 electron. In our tests an imbalance of under 0.2 electron followed the gradient poorly. In a few test crystals an s electron was worth about +3.6 mm/s of shift, and a p electron −0.4."]}, "run_times": {"this_property": ["r²SCAN single point with electric field gradients, 2 runs (10 atoms): 17 s (1,470 k-points) and 17 s (800 k-points) on 16 vCPUs.", "r²SCAN single point (10 atoms, 384 k-points): 30 s on 4 vCPUs (Intel Xeon).", "Together these used 11 vCPU-minutes."]}}